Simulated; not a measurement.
{"formula": "Sc6CrO12", "space_group": "R-3", "property": "band gap under pressure", "method": {"name": "r²SCAN, from cells of slightly less and more volume with the shape and atoms relaxed, at 0 K", "program": "dft", "known_error": "In our tests of r²SCAN on nine mostly stiff crystals without moments, the gap's dE/d ln V was on average 1.0 eV from the measured one and its dE/dP 7 meV per GPa, though a soft crystal's error per GPa can be many times that."}, "caution": "Some of these results are doubtful; see the notes after them.", "structure": {"cell": {"a": 9.105, "c": 8.683}, "sites": [["Sc", "18f", 0.0392, 0.2549, 0.6417], ["Cr", "3a", 0, 0, 0], ["O", "18f", 0.0321, 0.1821, 0.8837], ["O", "18f", 0.0272, 0.2198, 0.3967]], "relaxed_in": "r²SCAN", "starting_structure": "a guess, made by putting other elements into a known structure and scaling its cell"}, "values": {"gap_slope_with_pressure_meV_per_GPa": null, "gap_slope_with_log_volume_eV": null, "least_direct_gap_slope_with_log_volume_eV": 0.46, "hydrostatic_bulk_modulus_GPa": 180}, "ground_state": {"method": "r²SCAN", "program": "dft", "energy_above_hull_meV_per_atom": 89, "band_gap_eV": 1.08, "magnetic_order": "none"}, "notes_on_the_results": {"notes": ["With 2% less and more volume (steps of 0.02 in ln V), and the shape and atoms relaxed, the pressure changes by +3.75 and −3.43 GPa, which is a bulk modulus of 180 GPa. Each 1% of volume changes a by 0.34% and c by 0.31%.", "The r²SCAN gap changes by −11 meV when squeezed and by −31 meV when stretched. Those make no single slope, as the top of the valence bands moves to another k-point when stretched. The squeezed side alone gives a dE/d ln V of 0.57 eV and the stretched side −1.54, and neither counts as a result.", "The least direct gap changes by −11 meV when squeezed and by +7 meV when stretched, so its dE/d ln V is 0.46 eV and its dE/dP is −2.6 meV per GPa.", "A slope of under 1 eV in the volume is within the method's error, so even its sign is unsure.", "The remaining notes are on the crystal's structure and ground state.", "At its size, the gap in r²SCAN is typically 20 to 40% too narrow, by our tests, and can be under half the real one."]}, "run_times": {"this_property": ["r²SCAN relaxation in a fixed cell, 5 runs (19 atoms, 176 k-points): from 7 s (2 steps) to 15 s (4 steps) on 16 vCPUs (AMD EPYC), summing to 59 s.", "r²SCAN single point with band energies, 3 runs (19 atoms, 54 k-points): from 9 s (bands at 39 k-points) to 9 s (bands at 40 k-points) on 4 vCPUs (AMD EPYC), summing to 27 s.", "Together these used 18 vCPU-minutes."]}}